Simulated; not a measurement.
{"formula": "C15H14O4", "space_group": "P-1", "property": "orbital make-up of the electronic states", "method": {"name": "r²SCAN+rVV10, with Löwdin's projections of the states", "program": "our DFT code", "known_error": "In our tests on 61 crystals, our DFT code and VASP agreed within 0.05 eV on a centre and 1 point on a share nine times in ten, but another choice of orbitals often changes a share by 10 to 60% of itself, and typically moves a centre by 0.1 eV, or by 0.3 for an early metal's d and 0.7 for a metal's p."}, "notes": ["Our DFT code projects the states on free atoms' orbitals, made orthogonal by Löwdin's method, and our own script averages over energy, so counts and shares are approximate.", "A shell's centre is the mean energy of the middle 80% of its filled states, over all its element's atoms, and its marks are the means around their 10% and 90% points. Its count includes its share of the bonds, so a formally empty shell has one too.", "What a shell has below the lowest energy that is counted, as in the 2s bands of N, O and F, is left out, so its count can be short.", "Energies are from the valence-band top, and states are counted down to −12 eV. A shell may have gaps between its marks, so its centre is a mean and needn't be a level. Weight in a distant band can pull a mark far out, and the centre too.", "The shares of the highest filled and the lowest empty state are means over any states that are degenerate with them. Those within 0.3 eV can differ, since a flatter band nearby can outweigh that state.", "The rest of the states lies in shells that aren't named, such as most elements' outer s, or in no orbital, as between the atoms.", "The remaining notes are on the crystal's structure and ground state.", "In a crystal of molecules, the gap in r²SCAN+rVV10 was typically 35 to 45% narrower than by G₀W₀ in our tests."], "values": {"filled_shells": {"C 2p": {"electrons_per_atom": 2.8, "centre_eV": -4.16, "lower_mark_eV": -8.9, "upper_mark_eV": -0.4}, "H 1s": {"electrons_per_atom": 0.6, "centre_eV": -5.17, "lower_mark_eV": -9.4, "upper_mark_eV": -2.4}, "O 2p": {"electrons_per_atom": 4.7, "centre_eV": -3.5, "lower_mark_eV": -7.7, "upper_mark_eV": -0.6}}, "shares_within_0.3_eV_of_the_valence_band_top_percent": {"C 2p": 69, "O 2p": 27, "H 1s": 3, "the rest": 2}, "shares_within_0.3_eV_of_the_conduction_band_bottom_percent": {"C 2p": 75, "O 2p": 20, "H 1s": 2, "the rest": 4}, "shares_of_the_highest_filled_state_percent": {"C 2p": 84, "O 2p": 11, "H 1s": 4, "the rest": 1}, "shares_of_the_lowest_empty_state_percent": {"C 2p": 75, "O 2p": 19, "H 1s": 2, "the rest": 4}}, "structure": {"cell": {"a": 7.2, "b": 8.595, "c": 10.429, "alpha": 80.19, "beta": 76.31, "gamma": 85.64}, "sites": [["C", "2i", 0.024, 0.3378, 0.1606], ["C", "2i", 0.0527, 0.4635, 0.2229], ["C", "2i", 0.0799, 0.4097, 0.7705], ["C", "2i", 0.1393, 0.6607, 0.8898], ["C", "2i", 0.1269, 0.2277, 0.4536], ["C", "2i", 0.1663, 0.1162, 0.5575], ["C", "2i", 0.1771, 0.2147, 0.131], ["C", "2i", 0.2169, 0.4729, 0.2852], ["C", "2i", 0.2412, 0.4085, 0.8218], ["C", "2i", 0.272, 0.5351, 0.8803], ["C", "2i", 0.2553, 0.3471, 0.3918], ["C", "2i", 0.3336, 0.1207, 0.6031], ["C", "2i", 0.3698, 0.0059, 0.7201], ["C", "2i", 0.423, 0.3515, 0.4365], ["C", "2i", 0.4615, 0.2397, 0.54], ["H", "2i", -0.0065, 0.2253, 0.423], ["H", "2i", 0.0563, 0.3127, 0.7229], ["H", "2i", 0.063, 0.0274, 0.6079], ["H", "2i", 0.1583, 0.7563, 0.9403], ["H", "2i", 0.2242, 0.0019, 0.0871], ["H", "2i", 0.2504, 1.0103, 0.8068], ["H", "2i", 0.3438, 0.3096, 0.8152], ["H", "2i", 0.3346, 0.7601, 0.129], ["H", "2i", 0.3984, 0.5357, 0.9195], ["H", "2i", 0.5005, 0.0303, 0.7473], ["H", "2i", 0.4096, 0.7536, 0.4245], ["H", "2i", 0.4639, 0.8395, -0.008], ["H", "2i", 0.3823, 0.8847, 0.6994], ["H", "2i", 0.4784, 0.5557, 0.6111], ["O", "2i", 0.116, 0.0841, 0.1081], ["O", "2i", 0.3099, 0.5937, 0.2545], ["O", "2i", 0.3456, 0.2381, 0.1244], ["O", "2i", 0.3636, 0.8605, 0.0692]], "relaxed_in": "r²SCAN+rVV10", "starting_structure": "a measured one from the Crystallography Open Database"}, "ground_state": {"method": "r²SCAN+rVV10", "program": "our DFT code", "energy_above_hull_meV_per_atom": 164, "magnetic_order": "none"}, "notes_on_the_results": {"notes": ["The remaining notes are on the crystal's structure and ground state.", "Its volume ends 9% smaller than in the measured structure from which it began. The calculation leaves out thermal and zero-point expansion."]}, "run_times": {"this_property": ["Our DFT code, r²SCAN+rVV10 single point with density of states (66 atoms, 36 k-points, 336-point k-mesh for the density of states): 2.1 min on 16 vCPUs (AMD EPYC)."]}}